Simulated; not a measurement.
{"property": "local vibrational modes of a defect", "host": "germanium", "formula": "Ge", "defect": "C on a site of Ge paired with an interstitial H", "symbol": "C_Ge–H_i", "charge": "0", "space_group_of_the_host": "Fd-3m", "series": ["Local modes of an interstitial H paired with another defect, in germanium", "Local modes of C_Ge–H_i in germanium, by charge", "Local modes of C_Ge–H_i(0) across hosts"], "method": "Every value is calculated by DFT, and not measured, in the plane-wave PAW program VASP 6.6.1, and is in the meta-GGA r²SCAN unless it's under another method's name. The cell has 64 sites, on the measured lattice (at 298 K, doi:10.1107/S0021889875010965), with a shifted 2×2×2 k-mesh, a cutoff of 500 eV and the PAW files C_GW_new, Ge_d and H_GW. Each run began with a rough one in PBEsol. The form and spin that it starts from were the lowest at this charge in HSE06, in a search of many sites, shapes and spins in our DFT code, on an earlier build, in which this charge is stable for some Fermi levels. That leaves out states whose carrier spreads into the host's bands. Such a search misses a lower form in about 4% of cases. r²SCAN relaxed that start, and moved each light atom (H#1 and C#2) by ±0.02 Å along three axes. The other force constants began as the perfect supercell's in r²SCAN, with guessed springs for new bonds. Those that a local mode needs were then calculated, by further moves along it, until at least 95% of it lay along calculated moves. That analysis is by our own code. To compare methods, r²SCAN, the screened hybrid HSE06 and the GGAs PBEsol and RPBE were each set to relax the defect in a cell of 64 sites with one k-point, and to move it there along the highest of those modes, up to three (only the highest of a degenerate set), allowing for a small change in their shape. All keep that one lattice. Each method's own would change its values. A stretch's anharmonic levels solve Schrödinger's equation on r²SCAN's curve along that mode alone. That leaves out its coupling to bends, rotation and the neighbours' own motion, which matters most for H between two atoms or in a strong hydrogen bond. There is no dispersion term, spin–orbit coupling, temperature or zero-point expansion of the lattice.", "lab_check": "For modes of H, r²SCAN passed a check against 43 measured lines, mostly stretches, in Si, Ge, III–V and II–VI compounds and oxides. Taking the anharmonic fundamental where one is given, it was 3.3% off on average and 12% at worst, and its changes between defects in one host were 15% off, with the right sign in all 61 that were over 3%. Ten of those stretches have only a harmonic value, which was 5% too high on average. With the same anharmonic shifts, HSE06 was about 4% off (mostly too high), PBEsol 6% (mostly too low) and RPBE 3%. For modes of heavier atoms, r²SCAN passed a check against 45 measured lines in semiconductors, with none in an oxide. It found no mode for one. Its harmonic values of the rest were 2.0% off on average and 9% at worst, and its changes between defects in one host were 8% off, with the right sign in 269 of the 270 that were over 3%. HSE06 was about 2% off, and PBEsol and RPBE 3 to 4% too low. Over both H and heavier atoms, 45 isotope shifts were 4.6% off. Most of the measured lines were read in abstracts, reviews and tables, and no mode in a gap of the host's bands was among them.", "known_error": "No larger cell was tried in this host. In silicon, a cell of this size with this k-mesh mostly gave wavenumbers up to 3% lower than one of 216 sites, and another structure for H beside Pt or Ag. Harder PAW files at 950 eV changed 115 defects' modes by 0.5% on average and 7% at most. Moving every atom changed three defects' by at most 0.2%. A mode near a band's edge can count as local in one cell and not in another, and one can be missed if it's weakly localised, above all in a gap, or if it lies mostly on a displaced neighbour. Under 1,000 cm⁻¹ HSE06's values, which come from its forces, are now and then rough. ", "definitions": "A local mode here lies outside the perfect crystal's phonon bands (over 1% above their top, or in a gap and 2.5% clear of them), and has at least 30% of its kinetic energy on the light atoms and their neighbours. The defect's other atoms may have modes of their own, which are given apart, and only where they were calculated and lie over 2% above the bands. The point group is that of the atoms within about 3 Å of the defect, to 0.05 Å. Modes that it makes degenerate are given as one, at their mean, since the cell's shape and its k-points can split them, and can lower the point group too. Wavenumbers are harmonic unless they're called anharmonic, and are for each element's commonest isotope. Whether a mode shows in infrared absorption or Raman scattering isn't calculated. A light atom's force constants and own wavenumbers are with every other atom held, along its three principal axes, and aren't lines of a spectrum. Its quartiles are those of the wavenumbers among which its kinetic energy along that axis is shared once all atoms move. Inside the host's bands these are rough, since they rest mostly on the perfect crystal's force constants, and are no sharp lines. A small v is a vacancy.", "structure_in_r²SCAN": {"shape": "One H lies between the sites, with 1 C at 1.11 Å and 4 Ge at 2.13 to 2.53 Å. One C lies 0.44 Å from a 4-fold site of Ge, with 1 H at 1.11 Å and 3 Ge at 2.06 Å. Those two atoms are 1.11 Å apart.", "point_group": "C3v", "atoms_Å": {"H#1": "0.000 0.000 0.000", "C#2": "0.642 0.642 0.642", "Ge#3": "1.709 -0.756 1.710", "Ge#4": "-0.755 1.709 1.710", "Ge#5": "1.710 1.709 -0.757", "Ge#6": "-1.231 -1.232 -1.233"}, "largest_force_left_eV/Å": 0.004}, "electrons_in_r²SCAN": {"net_spin_μB": 1, "moments_in_the_atoms'_spheres_μB": {"C#2": 0.08, "Ge#6": 0.28}, "least_gap_within_one_spin_at_the_k_point_eV": 0.56, "energies_of_other_net_spins_above_it_unrelaxed_with_64_sites_and_one_k_point_eV": {"3 μB": 0.93}}, "top_of_the_host's_phonon_bands_in_r²SCAN": "297 cm⁻¹, from the force constants of a perfect cell of 216 sites.", "local_modes": [{"r²SCAN_wavenumber_cm⁻¹": 2684, "degeneracy": 1, "lies": "804% above the host's phonon bands", "motion": "It mainly stretches C#2–H#1.", "shares_of_its_kinetic_energy": {"H#1": 0.92, "C#2": 0.08}, "moves_for_a_longest_of_1": {"H#1": "-0.58 -0.58 -0.58", "C#2": "0.05 0.05 0.05"}, "changes_of_bonds_with_those_moves": {"H#1–C#2": 1.08}, "direction_of_H#1's_move": "0° from a ⟨111⟩ direction", "isotopes_in_r²SCAN": [{"change": "D in place of H at H#1", "wavenumber_cm⁻¹": 1971, "shift_cm⁻¹": -712.7, "ratio_of_H's_to_D's": 1.362}, {"change": "¹³C in place of ¹²C at C#2", "wavenumber_cm⁻¹": 2676, "shift_cm⁻¹": -7.9}], "anharmonic_in_r²SCAN": {"fundamental_cm⁻¹": 2366, "change_from_the_harmonic_%": -11.8, "first_overtone_cm⁻¹": 4300, "fundamental_with_D_cm⁻¹": 1808, "ratio_of_H's_to_D's": 1.309, "change_in_C#2–H#1_in_Å_and_energy_in_eV": ["-0.296 2.258", "-0.148 0.387", "0.000 0.000", "0.148 0.185", "0.296 0.488", "0.444 0.702", "0.592 0.826", "0.740 1.021"]}, "by_method_with_64_sites_and_one_k_point_cm⁻¹": {"r²SCAN": 2689, "HSE06": 2790, "PBEsol": 2599, "RPBE": 2655}, "methods'_range_as_%_of_their_mean": 7.1}, {"r²SCAN_wavenumber_cm⁻¹": 939, "degeneracy": 2, "split_in_this_cell_into_cm⁻¹": [939, 939], "lies": "216% above the host's phonon bands", "motion": "H#1 moves across its bond to C#2: a bend, or wag.", "shares_of_its_kinetic_energy": {"H#1": 0.93, "C#2": 0.07}, "isotopes_in_r²SCAN": [{"change": "D in place of H at H#1", "wavenumber_cm⁻¹": 701, "shift_cm⁻¹": -237.3, "ratio_of_H's_to_D's": 1.338}, {"change": "¹³C in place of ¹²C at C#2", "wavenumber_cm⁻¹": 936, "shift_cm⁻¹": -2.5}], "by_method_with_64_sites_and_one_k_point_cm⁻¹": {"r²SCAN": 939, "HSE06": 955, "PBEsol": 879, "RPBE": 897}, "methods'_range_as_%_of_their_mean": 8.2}, {"r²SCAN_wavenumber_cm⁻¹": 540, "degeneracy": 2, "split_in_this_cell_into_cm⁻¹": [541, 540], "lies": "82% above the host's phonon bands", "shares_of_its_kinetic_energy": {"C#2": 0.85, "H#1": 0.06, "Ge#3": 0.03, "Ge#4": 0.03, "Ge#5": 0.03}, "isotopes_in_r²SCAN": [{"change": "D in place of H at H#1", "wavenumber_cm⁻¹": 515, "shift_cm⁻¹": -25.2, "ratio_of_H's_to_D's": 1.049}, {"change": "¹³C in place of ¹²C at C#2", "wavenumber_cm⁻¹": 522, "shift_cm⁻¹": -18.2}], "by_method_with_64_sites_and_one_k_point_cm⁻¹": {"r²SCAN": 544, "HSE06": 564, "PBEsol": 538, "RPBE": 545}, "methods'_range_as_%_of_their_mean": 4.6}, {"r²SCAN_wavenumber_cm⁻¹": 471, "degeneracy": 1, "lies": "59% above the host's phonon bands", "shares_of_its_kinetic_energy": {"C#2": 0.84, "H#1": 0.07, "Ge#3": 0.02, "Ge#4": 0.02, "Ge#5": 0.02}, "moves_for_a_longest_of_1": {"H#1": "-0.57 -0.57 -0.57", "C#2": "-0.58 -0.58 -0.58", "Ge#3": "0.05 0.01 0.05", "Ge#4": "0.01 0.05 0.05", "Ge#5": "0.05 0.05 0.01"}, "changes_of_bonds_with_those_moves": {"C#2–Ge#4": 0.25, "C#2–Ge#3": 0.25, "C#2–Ge#5": 0.25}, "direction_of_C#2's_move": "0° from a ⟨111⟩ direction", "isotopes_in_r²SCAN": [{"change": "D in place of H at H#1", "wavenumber_cm⁻¹": 456, "shift_cm⁻¹": -15.8, "ratio_of_H's_to_D's": 1.035}, {"change": "¹³C in place of ¹²C at C#2", "wavenumber_cm⁻¹": 456, "shift_cm⁻¹": -15.7}]}], "light_atoms_in_r²SCAN": [{"atom": "H#1", "neighbours_Å": {"C#2": 1.112}, "principal_axes": [{"axis": "-0.58 -0.58 -0.58", "force_constant_eV/Å²": 24.7, "own_wavenumber_cm⁻¹": 2583, "quartiles_cm⁻¹": [2680, 2680, 2680]}, {"axis": "-0.09 -0.66 0.75", "force_constant_eV/Å²": 3.09, "own_wavenumber_cm⁻¹": 913, "quartiles_cm⁻¹": [940, 940, 940]}, {"axis": "-0.81 0.48 0.33", "force_constant_eV/Å²": 3.09, "own_wavenumber_cm⁻¹": 913, "quartiles_cm⁻¹": [940, 940, 940]}], "harmonic_zero_point_energy_saved_by_D_meV": 78}, {"atom": "C#2", "neighbours_Å": {"H#1": 1.112, "Ge#4": 2.058, "Ge#3": 2.058, "Ge#5": 2.058}, "principal_axes": [{"axis": "-0.58 -0.58 -0.58", "force_constant_eV/Å²": 32.6, "own_wavenumber_cm⁻¹": 860, "quartiles_cm⁻¹": [470, 470, 470]}, {"axis": "-0.82 0.40 0.42", "force_constant_eV/Å²": 13.8, "own_wavenumber_cm⁻¹": 559, "quartiles_cm⁻¹": [540, 540, 540]}, {"axis": "0.01 -0.71 0.70", "force_constant_eV/Å²": 13.8, "own_wavenumber_cm⁻¹": 559, "quartiles_cm⁻¹": [540, 540, 540]}]}], "bonds_by_method_with_64_sites_and_one_k_point_Å": {"H#1–C#2": {"r²SCAN": 1.112, "HSE06": 1.107, "PBEsol": 1.126, "RPBE": 1.117}}, "host_crystal": {"primitive_cell_Å": ["0.0000 2.8289 -2.8289", "-2.8285 -2.8288 0.0000", "0.0000 2.8289 2.8289"], "supercell_matrices": {"64 sites": [[2, 4, 2], [2, 0, 2], [2, 0, -2]]}}, "run_times": ["r²SCAN relaxation, force constants and local modes, in VASP, in the small cell, on a 2×2×2 k-mesh (65 atoms): 14,877 s on 32 vCPUs (AMD EPYC).", "r²SCAN relaxation and displacements, in VASP, in the small cell (65 atoms): 1,770 s on 32 vCPUs (AMD EPYC).", "HSE06 relaxation and displacements, in VASP, in the small cell (65 atoms): 8,067 s on 32 vCPUs (AMD EPYC).", "PBEsol relaxation and displacements, in VASP, in the small cell (65 atoms): 1,036 s on 32 vCPUs (AMD EPYC).", "RPBE relaxation and displacements, in VASP, in the small cell (65 atoms): 833 s on 32 vCPUs (AMD EPYC).", "r²SCAN single point at another spin, in VASP, in the small cell (65 atoms): 209 s on 32 vCPUs (Intel Xeon)."]}